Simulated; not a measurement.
{"subject": "A step of wet etching: the Si–O bond of Si(OH)₃–OSi(OH)₃, attacked in water by water, with 3 further water molecules", "context": "The cluster is a free molecule that stands for one site of SiO₂, with no lattice to hold it. The etchant is met in rinses and every aqueous bath. Clusters and etchants are crossed systematically, so this needn't be a workable etch, and one step's rate isn't a film's etch rate.", "cluster_smiles": "O[Si](O)(O)[O:2][Si:1](O)(O)O", "etchant_smiles": "[OH2:3]", "numbered_atoms": "1 is the centre, 2 leaves it, and 3 or an atom like it attacks. Protons on N, O, S and halogens are free to move, so the names are of the starting forms.", "total_charge": 0, "method": {"search": "A learned potential (OrbMol-v2), with a correction for the solvent that we fitted to DFT, searched at random for the complexes, intermediates and saddles, with protons passing directly or by way of the other molecules. It kept only paths on which the named etchant breaks the named bond, though a water may bind the centre too, and which leave the cluster's other bonds whole. So an attack by another of the molecules, on another bond or on a capping group may be faster. Most of that search ran on a quicker network that we taught to copy the potential, which then refined the lowest. All structures are closed shells, so no path by way of radicals, or of the solid's own electrons and holes, was searched.", "structures_and_vibrations": "B3LYP-D4 in PySCF, in a C-PCM continuum of water with SMD's radii (but at least 2 Å for metals), then converged the lowest candidates, followed each saddle downhill to both its ends by relaxations in short steps, and gave the vibrations, by differences of its forces. Its basis is def2-SVP on H to F, and def2-TZVP on heavier atoms without the main groups' f functions, with diffuse functions on N, chalcogens and halogens. Every structure, vibration and energy here is from DFT or beyond. ", "energies": "Final energies are single points by PySCF, in the def2-TZVPD basis with density fitting, in SMD's continuum of water at 25 °C, with SMD18's radii for Br and I and at least 2 Å for each metal. Elements past Kr have def2's scalar-relativistic core potentials, and there is no other relativity, no spin–orbit coupling and no counterpoise correction. The second continuum is C-PCM, with 1.2 times the van der Waals radii (1.32 Å for H, and at least 2.4 Å for metals) and no surface tensions. The values in a vacuum are on the same structures. There most ions with two or more negative charges don't bind their last electrons, which only the basis holds in. CCSD(T) is a composite estimate of its basis limit in a vacuum, with ωB97M-V's solvation energy added: Hartree–Fock in quadruple zeta, MP2's correlation extrapolated from triple and quadruple zeta (both by PySCF), and Psi4's DLPNO-CCSD(T) less its local MP2 in triple zeta, with its normal cut-offs, but for a tight one on pairs and looser ones on triples. The bases are jun-cc-pV(n+d)Z for H, B to F and Al to Cl, cc-pwCVnZ for the d block, and aug-cc-pwCVnZ less its highest diffuse shell for the heavier p block, with core potentials from Cu on. The d block's outer cores and the heavier p block's d shells are correlated, and other cores are frozen. On 14 small reactions of ours, the local approximation was 0.014 eV (0.6% of their mean size) from canonical CCSD(T) on average, and at most 0.04 eV (3%), and bound every complex a little too weakly.", "charges_and_bond_orders": "Charges, Wiberg's bond orders (both in intrinsic atomic orbitals) and frontier levels are ωB97M-V's in SMD. Atoms are numbered by their lines in that point's own structure, and angles are in degrees.", "free_energies": "A free energy adds to each method's energy the zero-point and thermal terms of a rigid rotor and harmonic oscillator, with Grimme's free-rotor entropy for soft modes, at 1 mol/L. Each state is the lowest arrangement that was found for it, with no symmetry number or entropy of conformers, so values are for one bond. Changes of conformer and of hydrogen bonds, the moves of protons away from an intermediate's centre or within the reactants' and products' complexes, and a metal's uptake of water are all taken to be fast.", "barriers_and_rates": "The barrier is the largest rise in free energy along the path, from the separate reactants, their complex, or any intermediate that is reached before that rise's top. B3LYP-D4, with estimated thermal terms, judges which minima off the path are so reached. But where such a minimum seemed deep enough to raise the barrier, and its way in lay within about 30 kJ/mol of that top, ωB97M-V at 25 °C settles it for all methods. Every method's barrier is along the path that is lowest by ωB97M-V, which needn't be its own lowest. Rates are Eyring's, with no tunnelling or recrossing. The continuum is that of pure water at 25 °C at every temperature, which is a rough stand-in for a hot or concentrated bath, and its own entropy is counted in the energy. Bringing molecules together costs a gas's entropy here, so a barrier from the separate reactants probably grows too fast with temperature, by roughly 15 kJ/mol in 100 K, and these rates give no reliable activation energy."}, "known_errors": "These calculations missed their check against measurements, in every method. On 31 measured rates of molecules in water, ωB97M-V's barriers are 13 kJ/mol (17%) off on average, which is over a hundredfold in rate. It orders 49 of 53 clearly different pairs of molecules' rates rightly, but its differences are about as far off as the measured ones are large. Against 19 etch rates of Si, Ge and their compounds, each taken as one site's barrier, it's 27 kJ/mol (30%) off, and orders only 16 of 21 clear pairs rightly, so it doesn't predict selectivities. Its 22 activation energies are 30 kJ/mol (51%) too low on average. No molecule tested an oxidation, fluoride's attack on Si, or any bond of Si or Ge but Si–O, and nothing tested HfO₂, ZrO₂, a low-k film or any III–V compound but AlN. For Si–O bonds, ωB97M-V's barriers are 13 kJ/mol (19%) too high on average for four methylsiloxanes with H₃O⁺ and OH⁻, but 30 (30%) too low against six etch rates of silica. In our own tests, three new searches in place of the one, with an earlier and less thorough way of following them up, moved 102 barriers by 4 kJ/mol (6%) on average, 13 of them by over 10, and by at most 26. Converging and vibrating the structures again in a triple-zeta basis on every atom moved 21 smaller cases' barriers by 1.2 kJ/mol (1.4%) on average, and by at most 4. The forces leave out the grid's response. Adding it, on a finer grid, moved 34 structures' free energies by 0.3 kJ/mol on average (0.4% of a typical barrier), and by at most 3.", "separate_reactants": {"about": "The zero of every level is the cluster alone at 1 mol/L, and the etchant together with its waters at 13.8 mol/L, which is pure water's 55.3 shared among such clusters, each in the continuum.", "cluster": {"centre": "Si6", "centre's_charge": 1.98, "centre's_neighbours": [{"atoms": "Si6–O5", "group": "O(Si), which leaves", "length_ang": 1.624, "bond_order": 0.7, "charge": -1.03, "hydrogen_bonds_accepted": 0}, {"atoms": "Si6–O7", "group": "OH", "length_ang": 1.631, "bond_order": 0.75, "charge": -0.92, "hydrogen_bonds_accepted": 0, "angle_from_the_leaving_atom": 113}, {"atoms": "Si6–O8", "group": "OH", "length_ang": 1.633, "bond_order": 0.75, "charge": -0.92, "hydrogen_bonds_accepted": 0, "angle_from_the_leaving_atom": 106}, {"atoms": "Si6–O9", "group": "OH", "length_ang": 1.634, "bond_order": 0.76, "charge": -0.92, "hydrogen_bonds_accepted": 0, "angle_from_the_leaving_atom": 110}], "highest_filled_eV": -11.518, "lowest_empty_eV": 0.468}, "etchant_with_its_waters": {"molecules": "4 H₂O", "highest_filled_eV": -11.552}}, "mechanism": "associative: the centre takes a new group, and the bond breaks afterwards", "lowest_path_found": [{"point": "the reactants' complex", "molecules": "Si₂H₆O₇ + 4 H₂O", "free_energy_at_25_C_kJ_per_mol": {"ωB97M-V": 0.1, "PBE0-D3(BJ)": -7.2, "r²SCAN-D4": -9.2, "LC-ωPBE-D3(BJ)": 2.1, "CCSD(T)": 4.4, "ωB97M-V in C-PCM": -1.8}, "energy_without_thermal_terms_by_ωB97M-V_kJ_per_mol": -64.4, "centre": "Si6", "centre's_charge": 1.95, "centre's_neighbours": [{"atoms": "Si6–O5", "group": "O(Si), which leaves", "length_ang": 1.629, "bond_order": 0.71, "charge": -1.03, "hydrogen_bonds_accepted": 0}, {"atoms": "Si6–O7", "group": "OH", "length_ang": 1.633, "bond_order": 0.76, "charge": -0.91, "hydrogen_bonds_accepted": 0, "angle_from_the_leaving_atom": 105}, {"atoms": "Si6–O8", "group": "OH", "length_ang": 1.641, "bond_order": 0.73, "charge": -0.91, "hydrogen_bonds_accepted": 1, "angle_from_the_leaving_atom": 109}, {"atoms": "Si6–O9", "group": "OH", "length_ang": 1.628, "bond_order": 0.77, "charge": -0.93, "hydrogen_bonds_accepted": 0, "angle_from_the_leaving_atom": 112}]}, {"point": "saddle 1", "what": "Between the two ends of its descents, Si6–O10 forms, H21 moves from O10 to O11 and H22 moves from O11 to O12.", "unstable_mode_per_cm": "598i", "that_mode_mostly_changes": ["O12–H22", "O11–H22"], "free_energy_at_25_C_kJ_per_mol": {"ωB97M-V": 76.8, "PBE0-D3(BJ)": 65.7, "r²SCAN-D4": 58.0, "LC-ωPBE-D3(BJ)": 72.3, "CCSD(T)": 88.6, "ωB97M-V in C-PCM": 77.7}, "energy_without_thermal_terms_by_ωB97M-V_kJ_per_mol": 16.8, "note": "By ωB97M-V, with the thermal terms, it lies under a neighbouring minimum, and so is no barrier from that side.", "centre": "Si6", "centre's_charge": 1.87, "centre's_neighbours": [{"atoms": "Si6–O5", "group": "O(Si), which leaves", "length_ang": 1.681, "bond_order": 0.63, "charge": -1.03, "hydrogen_bonds_accepted": 0}, {"atoms": "Si6–O7", "group": "OH", "length_ang": 1.686, "bond_order": 0.7, "charge": -0.92, "hydrogen_bonds_accepted": 0, "angle_from_the_leaving_atom": 119}, {"atoms": "Si6–O8", "group": "OH", "length_ang": 1.699, "bond_order": 0.65, "charge": -0.88, "hydrogen_bonds_accepted": 1, "angle_from_the_leaving_atom": 117}, {"atoms": "Si6–O9", "group": "OH", "length_ang": 1.786, "bond_order": 0.55, "charge": -0.91, "hydrogen_bonds_accepted": 1, "angle_from_the_leaving_atom": 93}, {"atoms": "Si6–O10", "group": "OH", "length_ang": 1.79, "bond_order": 0.52, "charge": -0.86, "hydrogen_bonds_accepted": 1, "angle_from_the_leaving_atom": 88}], "other_changing_bonds": [{"atoms": "O10–H21", "length_ang": 1.467, "bond_order": 0.22}, {"atoms": "O11–H21", "length_ang": 1.047, "bond_order": 0.62}, {"atoms": "O11–H22", "length_ang": 1.197, "bond_order": 0.43}, {"atoms": "O12–H22", "length_ang": 1.221, "bond_order": 0.41}]}, {"point": "intermediate 1", "what": "an adduct", "molecules": "Si₂H₇O₈⁻ + H₃O⁺ + 2 H₂O", "free_energy_at_25_C_kJ_per_mol": {"ωB97M-V": 82.0, "PBE0-D3(BJ)": 72.5, "r²SCAN-D4": 66.1, "LC-ωPBE-D3(BJ)": 78.9, "CCSD(T)": 92.7, "ωB97M-V in C-PCM": 84.5}, "energy_without_thermal_terms_by_ωB97M-V_kJ_per_mol": 13.8, "centre": "Si6", "centre's_charge": 1.87, "centre's_neighbours": [{"atoms": "Si6–O5", "group": "O(Si), which leaves", "length_ang": 1.685, "bond_order": 0.63, "charge": -1.03, "hydrogen_bonds_accepted": 0}, {"atoms": "Si6–O7", "group": "OH", "length_ang": 1.688, "bond_order": 0.7, "charge": -0.92, "hydrogen_bonds_accepted": 0, "angle_from_the_leaving_atom": 119}, {"atoms": "Si6–O8", "group": "OH", "length_ang": 1.703, "bond_order": 0.65, "charge": -0.88, "hydrogen_bonds_accepted": 1, "angle_from_the_leaving_atom": 117}, {"atoms": "Si6–O9", "group": "OH", "length_ang": 1.793, "bond_order": 0.54, "charge": -0.91, "hydrogen_bonds_accepted": 1, "angle_from_the_leaving_atom": 93}, {"atoms": "Si6–O10", "group": "OH", "length_ang": 1.774, "bond_order": 0.55, "charge": -0.89, "hydrogen_bonds_accepted": 1, "angle_from_the_leaving_atom": 88}]}, {"point": "saddle 2", "what": "Between the two ends of its descents, Si6–O5 breaks and H26 moves from O13 to O5.", "unstable_mode_per_cm": "364i", "that_mode_mostly_changes": ["O5–H26", "O13–H26"], "free_energy_at_25_C_kJ_per_mol": {"ωB97M-V": 76.8, "PBE0-D3(BJ)": 72.1, "r²SCAN-D4": 63.5, "LC-ωPBE-D3(BJ)": 75.2, "CCSD(T)": 88.4, "ωB97M-V in C-PCM": 83.1}, "energy_without_thermal_terms_by_ωB97M-V_kJ_per_mol": 15.1, "note": "By ωB97M-V, with the thermal terms, it lies under a neighbouring minimum, and so is no barrier from that side.", "centre": "Si6", "centre's_charge": 1.87, "centre's_neighbours": [{"atoms": "Si6–O5", "group": "O(Si), which leaves", "length_ang": 1.889, "bond_order": 0.41, "charge": -0.95, "hydrogen_bonds_accepted": 1}, {"atoms": "Si6–O7", "group": "OH", "length_ang": 1.731, "bond_order": 0.61, "charge": -0.96, "hydrogen_bonds_accepted": 0, "angle_from_the_leaving_atom": 178}, {"atoms": "Si6–O8", "group": "OH", "length_ang": 1.68, "bond_order": 0.68, "charge": -0.9, "hydrogen_bonds_accepted": 1, "angle_from_the_leaving_atom": 86}, {"atoms": "Si6–O9", "group": "OH", "length_ang": 1.676, "bond_order": 0.71, "charge": -0.92, "hydrogen_bonds_accepted": 0, "angle_from_the_leaving_atom": 88}, {"atoms": "Si6–O12", "group": "OH", "length_ang": 1.695, "bond_order": 0.65, "charge": -0.88, "hydrogen_bonds_accepted": 1, "angle_from_the_leaving_atom": 85}], "other_changing_bonds": [{"atoms": "O5–H26", "length_ang": 1.284, "bond_order": 0.34}, {"atoms": "O13–H26", "length_ang": 1.145, "bond_order": 0.48}]}, {"point": "the products' complex", "molecules": "2 SiH₄O₄ + 3 H₂O", "free_energy_at_25_C_kJ_per_mol": {"ωB97M-V": 14.9, "PBE0-D3(BJ)": 9.0, "r²SCAN-D4": 7.4, "LC-ωPBE-D3(BJ)": 16.3, "CCSD(T)": 18.4, "ωB97M-V in C-PCM": 22.2}, "energy_without_thermal_terms_by_ωB97M-V_kJ_per_mol": -45.3, "centre": "Si6", "centre's_charge": 1.95, "centre's_neighbours": [{"atoms": "Si6–O5", "group": "OH(Si), which leaves", "length_ang": 3.517, "bond_order": 0, "charge": -0.91, "hydrogen_bonds_accepted": 1}, {"atoms": "Si6–O7", "group": "OH", "length_ang": 1.635, "bond_order": 0.76, "charge": -0.94, "hydrogen_bonds_accepted": 0}, {"atoms": "Si6–O8", "group": "OH", "length_ang": 1.636, "bond_order": 0.75, "charge": -0.92, "hydrogen_bonds_accepted": 0}, {"atoms": "Si6–O9", "group": "OH", "length_ang": 1.632, "bond_order": 0.76, "charge": -0.94, "hydrogen_bonds_accepted": 0}, {"atoms": "Si6–O11", "group": "OH", "length_ang": 1.639, "bond_order": 0.72, "charge": -0.91, "hydrogen_bonds_accepted": 1}]}], "barrier": {"at_25_C_kJ_per_mol": {"ωB97M-V": 82.0, "PBE0-D3(BJ)": 79.7, "r²SCAN-D4": 75.2, "LC-ωPBE-D3(BJ)": 78.9, "CCSD(T)": 92.7, "ωB97M-V in C-PCM": 86.3}, "range_over_the_methods_kJ_per_mol": 17.5, "that_range_as_percent_of_ωB97M-V's_barrier": 21, "by_ωB97M-V_it_runs": "from the separate reactants to intermediate 1", "its_parts_by_ωB97M-V_kJ_per_mol": {"energy_in_a_vacuum": -15.9, "the_continuum": 29.7, "zero_point_energy": 14.8, "thermal_enthalpy": -7.1, "minus_T_times_entropy": 60.5}, "the_same_rise_by_the_structures'_B3LYP-D4_kJ_per_mol": 76.7}, "rates": [{"celsius": 25, "barrier_by_ωB97M-V_kJ_per_mol": 82.0, "log10_of_the_rate_per_second_in_pure_water": {"ωB97M-V": -1.6, "PBE0-D3(BJ)": -1.2, "r²SCAN-D4": -0.4, "LC-ωPBE-D3(BJ)": -1.0, "CCSD(T)": -3.5, "ωB97M-V in C-PCM": -2.3}}, {"celsius": 80, "barrier_by_ωB97M-V_kJ_per_mol": 93.4, "log10_of_the_rate_per_second_in_pure_water": {"ωB97M-V": -0.9, "PBE0-D3(BJ)": 0.5, "r²SCAN-D4": 1.4, "LC-ωPBE-D3(BJ)": -0.5, "CCSD(T)": -2.5, "ωB97M-V in C-PCM": -1.3}}, {"celsius": 160, "barrier_by_ωB97M-V_kJ_per_mol": 110.1, "log10_of_the_rate_per_second_in_pure_water": {"ωB97M-V": -0.3, "PBE0-D3(BJ)": 0.8, "r²SCAN-D4": 1.6, "LC-ωPBE-D3(BJ)": 0.1, "CCSD(T)": -1.6, "ωB97M-V in C-PCM": -0.6}}], "another_path": {"mechanism": "associative: the centre takes a new group, and the bond breaks afterwards", "points": ["the reactants' complex", "saddle 1", "intermediate 1", {"point": "saddle 3", "what": "Between the two ends of its descents, H26 moves from O13 to O5.", "unstable_mode_per_cm": "362i", "that_mode_mostly_changes": ["O5–H26", "O13–H26"], "free_energy_at_25_C_kJ_per_mol": {"ωB97M-V": 78.0, "PBE0-D3(BJ)": 73.5, "r²SCAN-D4": 64.6, "LC-ωPBE-D3(BJ)": 76.9, "CCSD(T)": 88.6, "ωB97M-V in C-PCM": 82.6}, "energy_without_thermal_terms_by_ωB97M-V_kJ_per_mol": 16.0, "note": "By ωB97M-V, with the thermal terms, it lies under a neighbouring minimum, and so is no barrier from that side.", "centre": "Si6", "centre's_charge": 1.87, "centre's_neighbours": [{"atoms": "Si6–O5", "group": "O(Si), which leaves", "length_ang": 1.858, "bond_order": 0.42, "charge": -0.95, "hydrogen_bonds_accepted": 1}, {"atoms": "Si6–O7", "group": "OH", "length_ang": 1.743, "bond_order": 0.61, "charge": -0.96, "hydrogen_bonds_accepted": 0, "angle_from_the_leaving_atom": 177}, {"atoms": "Si6–O8", "group": "OH", "length_ang": 1.676, "bond_order": 0.7, "charge": -0.93, "hydrogen_bonds_accepted": 0, "angle_from_the_leaving_atom": 86}, {"atoms": "Si6–O9", "group": "OH", "length_ang": 1.695, "bond_order": 0.65, "charge": -0.88, "hydrogen_bonds_accepted": 1, "angle_from_the_leaving_atom": 86}, {"atoms": "Si6–O12", "group": "OH", "length_ang": 1.686, "bond_order": 0.67, "charge": -0.9, "hydrogen_bonds_accepted": 1, "angle_from_the_leaving_atom": 87}], "other_changing_bonds": [{"atoms": "O5–H26", "length_ang": 1.279, "bond_order": 0.34}, {"atoms": "O13–H26", "length_ang": 1.147, "bond_order": 0.48}]}, {"point": "intermediate 2", "what": "an adduct", "molecules": "Si₂H₈O₈ + 3 H₂O", "free_energy_at_25_C_kJ_per_mol": {"ωB97M-V": 66.4, "PBE0-D3(BJ)": 66.9, "r²SCAN-D4": 60.6, "LC-ωPBE-D3(BJ)": 68.8, "CCSD(T)": 74.7, "ωB97M-V in C-PCM": 65.1}, "energy_without_thermal_terms_by_ωB97M-V_kJ_per_mol": 4.8, "centre": "Si6", "centre's_charge": 1.89, "centre's_neighbours": [{"atoms": "Si6–O5", "group": "OH(Si), which leaves", "length_ang": 1.994, "bond_order": 0.32, "charge": -0.86, "hydrogen_bonds_accepted": 0}, {"atoms": "Si6–O7", "group": "OH", "length_ang": 1.713, "bond_order": 0.65, "charge": -0.95, "hydrogen_bonds_accepted": 0, "angle_from_the_leaving_atom": 177}, {"atoms": "Si6–O8", "group": "OH", "length_ang": 1.672, "bond_order": 0.69, "charge": -0.89, "hydrogen_bonds_accepted": 1, "angle_from_the_leaving_atom": 83}, {"atoms": "Si6–O9", "group": "OH", "length_ang": 1.666, "bond_order": 0.71, "charge": -0.92, "hydrogen_bonds_accepted": 0, "angle_from_the_leaving_atom": 83}, {"atoms": "Si6–O12", "group": "OH", "length_ang": 1.676, "bond_order": 0.67, "charge": -0.88, "hydrogen_bonds_accepted": 1, "angle_from_the_leaving_atom": 84}]}, {"point": "saddle 4", "what": "Between the two ends of its descents, Si6–O5 breaks.", "unstable_mode_per_cm": "105i", "that_mode_mostly_changes": ["O5–Si6"], "free_energy_at_25_C_kJ_per_mol": {"ωB97M-V": 68.6, "PBE0-D3(BJ)": 70.4, "r²SCAN-D4": 64.7, "LC-ωPBE-D3(BJ)": 73.0, "CCSD(T)": 76.8, "ωB97M-V in C-PCM": 67.6}, "energy_without_thermal_terms_by_ωB97M-V_kJ_per_mol": 6.2, "centre": "Si6", "centre's_charge": 1.91, "centre's_neighbours": [{"atoms": "Si6–O5", "group": "OH(Si), which leaves", "length_ang": 2.203, "bond_order": 0.22, "charge": -0.87, "hydrogen_bonds_accepted": 0}, {"atoms": "Si6–O7", "group": "OH", "length_ang": 1.688, "bond_order": 0.68, "charge": -0.94, "hydrogen_bonds_accepted": 0, "angle_from_the_leaving_atom": 176}, {"atoms": "Si6–O8", "group": "OH", "length_ang": 1.66, "bond_order": 0.7, "charge": -0.89, "hydrogen_bonds_accepted": 1, "angle_from_the_leaving_atom": 80}, {"atoms": "Si6–O9", "group": "OH", "length_ang": 1.655, "bond_order": 0.73, "charge": -0.91, "hydrogen_bonds_accepted": 0, "angle_from_the_leaving_atom": 80}, {"atoms": "Si6–O12", "group": "OH", "length_ang": 1.664, "bond_order": 0.69, "charge": -0.88, "hydrogen_bonds_accepted": 1, "angle_from_the_leaving_atom": 80}]}, "the products' complex"], "barrier_at_25_C_kJ_per_mol": {"ωB97M-V": 82.0, "PBE0-D3(BJ)": 80.7, "r²SCAN-D4": 75.2, "LC-ωPBE-D3(BJ)": 78.9, "CCSD(T)": 92.7, "ωB97M-V in C-PCM": 86.3}}, "net_reaction": {"about": "That bond's reaction with the neutral reagent, between separate molecules in the continuum with no explicit water, each at 1 mol/L but for water, which is pure. Against eight measured equilibria, ωB97M-V's net reactions are 28 kJ/mol (109%) too favourable for the four in which HF replaces a borate's OH, and 6 (47%) off on average for the rest.", "smiles": "O + O[Si](O)(O)O[Si](O)(O)O >> O[Si](O)(O)O + O[Si](O)(O)O", "free_energy_at_25_C_kJ_per_mol": {"ωB97M-V": 0.0, "PBE0-D3(BJ)": 0.2, "r²SCAN-D4": -0.7, "LC-ωPBE-D3(BJ)": 1.8, "CCSD(T)": 1.7, "ωB97M-V in C-PCM": 1.0}, "energy_without_thermal_terms_by_ωB97M-V_kJ_per_mol": 18.4}, "other_saddles_or_held_points": {"about": "These are the structures' own B3LYP-D4 energies, with no thermal terms, above the reactants' complex. None is on the paths above.", "list": [{"between": ["the reactants' complex", "an adduct"], "is_a_saddle": true, "energy_kJ_per_mol": 67.1, "changing_bonds_ang": ["Si–O 2.30"]}, {"between": ["intermediate 2", "an adduct"], "is_a_saddle": true, "energy_kJ_per_mol": 106.6, "changing_bonds_ang": ["O–H 1.78", "O–H 1.47", "O–H 1.05"]}]}, "starts_in_the_search": 9972, "series": ["Si–OSi(OH)₃, with OH or F on the centre, in which what changes is the number of F groups on the centre", "Si(OH)–OSi(OH)₃, with OH or OSi(OH)₃ on the centre, in which what changes is the number of OSi(OH)₃ groups on the centre", "Si(OH)₃ bound to another Si through O, in which what changes is the group that leaves", "Si(OH)₃ bound to a glass's dopant through O, in which what changes is the group that leaves", "Si–OSi(OH)₃, with OH or CH₃ on the centre, in which what changes is the number of CH₃ groups on the centre", "M(OH)₃–OM(OH)₃, in which what changes is the element M", "M(OH)₃–OSi(OH)₃, in which what changes is the element M", "Si(OH)₃–OSi(OH)₃ with each etchant"], "structures_ang": {"the separate cluster": ["O -1.557 0.473 2.389", "Si -0.546 -0.387 1.442", "O -1.241 -1.705 0.764", "O 0.661 -0.760 2.476", "O -0.027 0.503 0.187", "Si 0.542 0.548 -1.333", "O -0.601 0.223 -2.450", "O 1.672 -0.627 -1.416", "O 1.112 2.045 -1.658", "H -2.380 0.815 2.008", "H -1.608 -2.391 1.341", "H 1.400 -1.299 2.157", "H -1.300 0.872 -2.620", "H 2.145 -0.771 -2.250", "H 1.728 2.463 -1.038"], "the reactants' complex": ["O -0.604 -2.434 0.232", "Si 0.255 -1.544 1.292", "O -0.665 -0.429 2.051", "O 0.835 -2.494 2.488", "O 1.504 -0.817 0.525", "Si 1.949 0.248 -0.623", "O 3.519 0.577 -0.315", "O 0.988 1.576 -0.536", "O 1.816 -0.378 -2.120", "O 0.323 2.176 1.980", "O -1.588 1.143 -1.481", "O -2.866 0.335 0.803", "O -0.746 -1.326 -2.248", "H -0.708 -2.098 -0.695", "H -1.530 -0.159 1.618", "H 1.516 -3.149 2.273", "H 3.982 1.224 -0.868", "H 0.788 1.910 0.384", "H 0.935 -0.763 -2.347", "H 0.004 1.267 2.188", "H 1.072 2.326 2.577", "H -0.685 1.429 -1.203", "H -1.923 1.838 -2.068", "H -3.291 1.085 1.247", "H -2.491 0.705 -0.033", "H -1.170 -1.780 -2.992", "H -1.221 -0.466 -2.128"], "saddle 1": ["O 0.050 -3.461 -0.232", "Si 0.684 -1.976 -0.514", "O 1.431 -1.931 -1.966", "O 1.721 -1.722 0.745", "O -0.403 -0.788 -0.436", "Si -0.883 0.600 -1.254", "O -2.266 0.555 -2.217", "O 0.048 2.001 -1.018", "O 0.091 0.212 -2.699", "O -1.844 1.037 0.191", "O -1.366 0.128 2.484", "O 1.049 0.165 2.559", "O 1.359 2.457 1.313", "H -0.440 -3.895 -0.947", "H 1.076 -1.136 -2.464", "H 2.352 -2.414 0.996", "H -3.081 0.707 -1.719", "H 0.680 2.133 -1.740", "H -0.451 0.048 -3.483", "H -2.124 1.963 0.229", "H -1.587 0.489 1.527", "H -0.170 0.106 2.550", "H -1.700 -0.783 2.530", "H 0.886 2.316 0.451", "H 1.364 -0.543 1.938", "H 1.255 1.040 2.103", "H 2.268 2.693 1.071"], "intermediate 1": ["O 0.088 -3.474 -0.266", "Si 0.703 -1.982 -0.545", "O 1.459 -1.923 -1.991", "O 1.734 -1.719 0.721", "O -0.394 -0.805 -0.462", "Si -0.865 0.598 -1.267", "O -2.243 0.566 -2.243", "O 0.100 1.983 -1.038", "O 0.108 0.205 -2.721", "O -1.809 1.043 0.167", "O -1.365 0.101 2.553", "O 1.146 0.153 2.476", "O 1.500 2.337 1.220", "H -0.395 -3.915 -0.981", "H 1.099 -1.126 -2.484", "H 2.377 -2.400 0.973", "H -3.058 0.723 -1.746", "H 0.729 2.101 -1.765", "H -0.441 0.020 -3.495", "H -2.102 1.965 0.184", "H -1.575 0.441 1.623", "H 0.100 0.083 2.559", "H -1.723 -0.799 2.595", "H 1.135 3.092 1.707", "H 1.426 -0.575 1.843", "H 1.320 1.053 1.991", "H 0.946 2.253 0.395"], "saddle 2": ["O -1.230 1.169 2.748", "Si -0.086 1.171 1.576", "O 0.279 2.734 1.237", "O 1.289 0.476 2.109", "O -0.629 0.437 0.211", "Si -1.463 -1.241 -0.034", "O -2.216 -2.790 -0.210", "O -1.474 -1.359 1.641", "O -2.671 -0.457 -0.891", "O 2.358 -0.839 -0.007", "O 2.605 1.270 -1.690", "O -0.048 -1.666 -0.865", "O 0.063 1.513 -1.852", "H -1.657 0.292 2.801", "H -0.437 3.325 0.960", "H 1.799 -0.034 1.429", "H -2.628 -2.944 -1.071", "H -1.904 -2.165 1.962", "H -2.575 0.504 -0.944", "H 1.507 -1.228 -0.349", "H 1.091 1.454 -1.851", "H 2.995 2.022 -1.216", "H 2.655 0.504 -1.062", "H 2.988 -1.572 0.066", "H -0.071 -2.580 -1.184", "H -0.286 0.991 -0.894", "H -0.254 1.011 -2.622"], "the products' complex": ["O 2.282 -2.502 2.016", "Si 1.435 -1.624 0.920", "O 0.562 -2.764 0.155", "O 2.489 -0.811 -0.019", "O 0.397 -0.569 1.640", "Si -2.012 1.023 -0.367", "O -2.137 -0.155 0.760", "O -3.502 1.341 -0.962", "O -1.387 2.409 0.227", "O 1.601 1.194 -1.545", "O -1.072 0.539 -1.619", "O -0.918 -2.121 -2.056", "O 0.904 2.085 1.731", "H 2.883 -2.032 2.613", "H 0.027 -2.526 -0.639", "H 2.167 -0.049 -0.576", "H -1.278 -0.423 1.170", "H -4.187 1.663 -0.357", "H -0.557 2.359 0.759", "H 0.629 1.032 -1.607", "H 1.684 2.052 -1.103", "H -1.050 -0.428 -1.838", "H 0.677 0.375 1.749", "H -0.494 -2.381 -2.890", "H -1.784 -2.562 -2.062", "H 1.730 2.362 1.301", "H 0.910 2.515 2.601"], "saddle 3": ["O 1.401 0.368 2.074", "Si 0.024 1.123 1.636", "O -1.061 1.089 2.862", "O 0.415 2.689 1.343", "O -0.601 0.461 0.270", "Si -1.442 -1.166 -0.041", "O -2.282 -2.655 -0.385", "O -2.577 -0.281 -0.899", "O -0.007 -1.631 -0.814", "O 2.418 -0.705 -0.199", "O 2.423 1.433 -1.868", "O -1.518 -1.331 1.636", "O -0.122 1.706 -1.755", "H 1.908 -0.053 1.335", "H -1.531 0.231 2.862", "H -0.295 3.312 1.129", "H -1.901 -3.456 0.002", "H -3.252 -0.845 -1.303", "H -0.060 -2.503 -1.230", "H 1.558 -1.133 -0.465", "H 0.899 1.637 -1.863", "H 2.870 2.179 -1.437", "H 2.546 0.661 -1.257", "H 3.093 -1.399 -0.226", "H -1.995 -2.118 1.936", "H -0.384 1.106 -0.814", "H -0.528 1.281 -2.530"], "intermediate 2": ["O 1.427 0.386 2.036", "Si 0.076 1.169 1.599", "O -1.028 1.173 2.799", "O 0.476 2.711 1.240", "O -0.576 0.464 0.237", "Si -1.434 -1.318 -0.016", "O -2.092 -2.880 -0.261", "O -1.447 -1.309 1.656", "O -2.590 -0.422 -0.814", "O 2.426 -0.713 -0.204", "O 2.536 1.510 -1.822", "O -0.011 -1.685 -0.822", "O -0.150 1.730 -1.928", "H 1.931 -0.051 1.300", "H -1.491 0.314 2.850", "H -0.224 3.345 1.026", "H -2.981 -3.032 0.089", "H -1.713 -2.148 2.059", "H -3.246 -0.969 -1.269", "H 1.577 -1.149 -0.478", "H 0.844 1.693 -1.982", "H 2.910 2.241 -1.307", "H 2.597 0.720 -1.232", "H 3.105 -1.405 -0.212", "H -0.004 -2.585 -1.184", "H -0.444 0.965 -0.656", "H -0.474 1.246 -2.704"], "saddle 4": ["O 1.484 0.685 1.942", "Si 0.030 1.308 1.567", "O -1.049 1.116 2.781", "O 0.248 2.911 1.323", "O -0.570 0.583 0.211", "Si -1.502 -1.396 -0.045", "O -2.131 -2.942 -0.295", "O -1.342 -1.361 1.607", "O -2.685 -0.430 -0.681", "O 2.346 -0.798 -0.126", "O 2.717 1.376 -1.775", "O -0.117 -1.617 -0.941", "O 0.036 1.716 -2.047", "H 1.903 0.105 1.255", "H -1.426 0.214 2.765", "H -0.536 3.472 1.216", "H -2.987 -3.145 0.108", "H -1.553 -2.197 2.049", "H -3.397 -0.924 -1.116", "H 1.484 -1.173 -0.439", "H -0.256 1.193 -2.809", "H 3.086 2.094 -1.237", "H 2.693 0.593 -1.175", "H 2.956 -1.544 -0.037", "H -0.081 -2.482 -1.381", "H -0.376 1.013 -0.686", "H 1.026 1.632 -2.033"]}, "run_times": ["search by a learned potential (OrbMol-v2) plus a model of solvation (27 atoms): 939 s on 32 vCPUs (AMD EPYC).", "convergence of saddles, with the descents to their ends, by B3LYP-D4 in C-PCM water, in PySCF, 7 runs (27 atoms): 722 to 1,318 s each on 8 vCPUs (AMD EPYC, Intel Xeon).", "relaxation of the lowest candidates by B3LYP-D4 in C-PCM water, in PySCF, 5 runs (15 to 27 atoms): 308 to 718 s each on 8 vCPUs (AMD EPYC, Intel Xeon).", "vibrations by B3LYP-D4 in C-PCM water, in PySCF, 8 runs (27 atoms): 447 to 830 s each on 32 vCPUs (AMD EPYC, Intel Xeon).", "search by a learned potential (OrbMol-v2) plus a model of solvation, 2 runs (12 to 15 atoms): 152 to 287 s each on 16 vCPUs (AMD EPYC).", "vibrations by B3LYP-D4 in C-PCM water, in PySCF (15 atoms): 172 s on 16 vCPUs (AMD EPYC).", "relaxation of the lowest candidates by B3LYP-D4 in C-PCM water, in PySCF, 3 runs (3 to 12 atoms): 17 to 133 s each on 4 vCPUs (AMD EPYC).", "vibrations by B3LYP-D4 in C-PCM water, in PySCF, 3 runs (3 to 12 atoms): 7 to 235 s each on 4 vCPUs (AMD EPYC, Intel Xeon).", "search by a learned potential (OrbMol-v2) plus a model of solvation, 2 runs (3 to 9 atoms): 10 to 208 s each on 4 vCPUs (AMD EPYC).", "def2-TZVPD single points in PySCF, in four functionals in SMD water, and in ωB97M-V also in C-PCM and a vacuum, 8 runs (27 atoms): 508 to 624 s each on 8 vCPUs (AMD EPYC).", "def2-TZVPD single points in PySCF, in four functionals in SMD water, and in ωB97M-V also in C-PCM and a vacuum, 4 runs (3 to 15 atoms): 18 to 320 s each on 4 vCPUs (AMD EPYC, Intel Xeon)."]}